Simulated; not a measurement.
{"series": "On surfaces of AlF₃, a metal atom takes 3 CF₃COO in exchange for the surface's halide", "what_changes": "the face or the site", "about": "These values are gathered from the members' own records, and the series may have further members that aren't given here. A pair of members is compared in the methods that have both. The methods disagree on it if two put it in opposite orders, each by more than any stated margin, and it's otherwise too close to tell if one is within that margin. Signs are counted likewise. A percentage is null where the mean size is within the margin. Agreement between methods doesn't show that they're right.", "quantities": [{"quantity": "the energy to take up the last ligand from its acid, in eV", "methods_and_checks": ["A model of a step in thermal atomic layer etching. Materials and reagents are varied systematically, so this pair needn't be a known or workable etch. Each value is the energy of its equation's right side less the left, so a large positive one is a very unfavourable step. What isn't in square brackets is a gas. Each gas is the one written molecule, though some would condense or form dimers, as those of Al and Ga do strongly. Plane-wave PAW DFT, with no zero-point terms. Learned potentials proposed the structures, r²SCAN+rVV10 converged them, and any other method is a single point on those. RPBE has no dispersion term, so can put a state that dispersion binds, as it does a large adsorbed molecule, far too high. This sort missed our check against the temperatures at which chlorosilanes and TiCl₄ begin to etch fluoride powders, which tests only an order. Over 17 cases, the energy of an atom's whole removal from one flat face in r²SCAN+rVV10 put 28 of 38 like pairs (74%) in the measured order, where the mark was 75% and chance gives 50%. Those cases rest on seven slabs, and no other ligand or sort of surface was tested. With two or more ligands on the atom, one search alone can miss a far lower form. "], "members": [{"member": "α-AlF₃(01-12) at its fivefold site", "note": "[Al with 2 CF₃COO] + CF₃COOH → [Al with 3 CF₃COO] + HF. By a learned potential, the surface with 3 CF₃COO on its Al atom and 3 F fewer is metastable by about 2.3 eV.", "r²SCAN+rVV10": 0.94, "HSE06-D3(BJ)": 0.93, "rev-vdW-DF2": 0.95, "RPBE": 1.23, "ωB97M-V": 0.95}, {"member": "α-AlF₃(01-12) at its sixfold site", "note": "[Al with 2 CF₃COO] + CF₃COOH → [Al with 3 CF₃COO] + HF. By a learned potential, the surface with 3 CF₃COO on its Al atom and 3 F fewer is metastable by about 2.0 eV.", "r²SCAN+rVV10": 0.81, "HSE06-D3(BJ)": 1.12, "rev-vdW-DF2": 0.97, "RPBE": 2.01, "ωB97M-V": 0.77}, {"member": "α-AlF₃(01-12) with one added AlF₃ unit", "note": "No reliable value was found."}], "agreement": {"margin": 0.03, "all methods but RPBE": {"on_each_member's_sign": {"agree": 2, "disagree": 0}, "on_each_pair's_order": {"agree": 0, "disagree": 1}}, "all methods": {"on_each_member's_sign": {"agree": 2, "disagree": 0}, "on_each_pair's_order": {"agree": 0, "disagree": 1}}, "HSE06-D3(BJ) against r²SCAN+rVV10": {"on_each_member's_sign": {"agree": 2, "disagree": 0}, "on_each_pair's_order": {"agree": 0, "disagree": 1}, "mean_difference": 0.15, "mean_absolute_difference_as_percent_of_the_mean_size": 18.3, "mean_absolute_difference_in_changes_between_members_as_percent_of_their_mean_size": 246.2}, "rev-vdW-DF2 against r²SCAN+rVV10": {"on_each_member's_sign": {"agree": 2, "disagree": 0}, "on_each_pair's_order": {"agree": 0, "disagree": 0, "too_close_to_tell": 1}, "mean_difference": 0.085, "mean_absolute_difference_as_percent_of_the_mean_size": 9.7, "mean_absolute_difference_in_changes_between_members_as_percent_of_their_mean_size": 115.4}, "ωB97M-V against r²SCAN+rVV10": {"on_each_member's_sign": {"agree": 2, "disagree": 0}, "on_each_pair's_order": {"agree": 1, "disagree": 0}, "mean_difference": -0.015, "mean_absolute_difference_as_percent_of_the_mean_size": 2.9, "mean_absolute_difference_in_changes_between_members_as_percent_of_their_mean_size": 38.5}, "RPBE against r²SCAN+rVV10": {"on_each_member's_sign": {"agree": 2, "disagree": 0}, "on_each_pair's_order": {"agree": 0, "disagree": 1}, "mean_difference": 0.745, "mean_absolute_difference_as_percent_of_the_mean_size": 85.1, "mean_absolute_difference_in_changes_between_members_as_percent_of_their_mean_size": 700.0}}}, {"quantity": "the energy for the atom to leave with its ligands, in eV", "methods_and_checks": ["A model of a step in thermal atomic layer etching. Materials and reagents are varied systematically, so this pair needn't be a known or workable etch. Each value is the energy of its equation's right side less the left, so a large positive one is a very unfavourable step. What isn't in square brackets is a gas. Each gas is the one written molecule, though some would condense or form dimers, as those of Al and Ga do strongly. Plane-wave PAW DFT, with no zero-point terms. Learned potentials proposed the structures, r²SCAN+rVV10 converged them, and any other method is a single point on those. RPBE has no dispersion term, so can put a state that dispersion binds, as it does a large adsorbed molecule, far too high. This sort missed our check against the temperatures at which chlorosilanes and TiCl₄ begin to etch fluoride powders, which tests only an order. Over 17 cases, the energy of an atom's whole removal from one flat face in r²SCAN+rVV10 put 28 of 38 like pairs (74%) in the measured order, where the mark was 75% and chance gives 50%. Those cases rest on seven slabs, and no other ligand or sort of surface was tested. With two or more ligands on the atom, one search alone can miss a far lower form. "], "members": [{"member": "α-AlF₃(01-12) at its fivefold site", "note": "[Al with 3 CF₃COO] → [vacancy] + Al(CF₃COO)₃. By a learned potential, the surface with 3 CF₃COO on its Al atom and 3 F fewer is metastable by about 2.3 eV. In r²SCAN+rVV10 the vacancy can heal by 0.7 eV.", "r²SCAN+rVV10": 5.52, "HSE06-D3(BJ)": 4.74, "rev-vdW-DF2": 4.46, "RPBE": 1.47, "ωB97M-V": 5.36}, {"member": "α-AlF₃(01-12) at its sixfold site", "note": "[Al with 3 CF₃COO] → [vacancy] + Al(CF₃COO)₃. By a learned potential, the surface with 3 CF₃COO on its Al atom and 3 F fewer is metastable by about 2.0 eV. In r²SCAN+rVV10 the vacancy can heal by 0.8 eV.", "r²SCAN+rVV10": 6.03, "HSE06-D3(BJ)": 5.03, "rev-vdW-DF2": 4.77, "RPBE": 1.19, "ωB97M-V": 5.88}, {"member": "α-AlF₃(01-12) with one added AlF₃ unit", "note": "No reliable value was found."}], "agreement": {"margin": 0.03, "all methods but RPBE": {"on_each_member's_sign": {"agree": 2, "disagree": 0}, "on_each_pair's_order": {"agree": 1, "disagree": 0}}, "all methods": {"on_each_member's_sign": {"agree": 2, "disagree": 0}, "on_each_pair's_order": {"agree": 0, "disagree": 1}}, "HSE06-D3(BJ) against r²SCAN+rVV10": {"on_each_member's_sign": {"agree": 2, "disagree": 0}, "on_each_pair's_order": {"agree": 1, "disagree": 0}, "mean_difference": -0.89, "mean_absolute_difference_as_percent_of_the_mean_size": 15.4, "mean_absolute_difference_in_changes_between_members_as_percent_of_their_mean_size": 43.1}, "rev-vdW-DF2 against r²SCAN+rVV10": {"on_each_member's_sign": {"agree": 2, "disagree": 0}, "on_each_pair's_order": {"agree": 1, "disagree": 0}, "mean_difference": -1.16, "mean_absolute_difference_as_percent_of_the_mean_size": 20.1, "mean_absolute_difference_in_changes_between_members_as_percent_of_their_mean_size": 39.2}, "ωB97M-V against r²SCAN+rVV10": {"on_each_member's_sign": {"agree": 2, "disagree": 0}, "on_each_pair's_order": {"agree": 1, "disagree": 0}, "mean_difference": -0.155, "mean_absolute_difference_as_percent_of_the_mean_size": 2.7, "mean_absolute_difference_in_changes_between_members_as_percent_of_their_mean_size": 2.0}, "RPBE against r²SCAN+rVV10": {"on_each_member's_sign": {"agree": 2, "disagree": 0}, "on_each_pair's_order": {"agree": 0, "disagree": 1}, "mean_difference": -4.45, "mean_absolute_difference_as_percent_of_the_mean_size": 77.0, "mean_absolute_difference_in_changes_between_members_as_percent_of_their_mean_size": 154.9}}}, {"quantity": "the energy of the whole removal from this site, in eV", "methods_and_checks": ["A model of a step in thermal atomic layer etching. Materials and reagents are varied systematically, so this pair needn't be a known or workable etch. Each value is the energy of its equation's right side less the left, so a large positive one is a very unfavourable step. What isn't in square brackets is a gas. Each gas is the one written molecule, though some would condense or form dimers, as those of Al and Ga do strongly. Plane-wave PAW DFT, with no zero-point terms. Learned potentials proposed the structures, r²SCAN+rVV10 converged them, and any other method is a single point on those. RPBE has no dispersion term, so can put a state that dispersion binds, as it does a large adsorbed molecule, far too high. This sort missed our check against the temperatures at which chlorosilanes and TiCl₄ begin to etch fluoride powders, which tests only an order. Over 17 cases, the energy of an atom's whole removal from one flat face in r²SCAN+rVV10 put 28 of 38 like pairs (74%) in the measured order, where the mark was 75% and chance gives 50%. Those cases rest on seven slabs, and no other ligand or sort of surface was tested. With two or more ligands on the atom, one search alone can miss a far lower form. "], "members": [{"member": "α-AlF₃(01-12) at its fivefold site", "note": "[surface] + 3 CF₃COOH → [vacancy] + Al(CF₃COO)₃ + 3 HF. In r²SCAN+rVV10 the vacancy can heal by 0.7 eV.", "r²SCAN+rVV10": 5.62, "HSE06-D3(BJ)": 5.19, "rev-vdW-DF2": 4.88, "RPBE": 3.71, "ωB97M-V": 5.42}, {"member": "α-AlF₃(01-12) at its sixfold site", "note": "[surface] + 3 CF₃COOH → [vacancy] + Al(CF₃COO)₃ + 3 HF. In r²SCAN+rVV10 the vacancy can heal by 0.8 eV.", "r²SCAN+rVV10": 5.68, "HSE06-D3(BJ)": 5.26, "rev-vdW-DF2": 4.93, "RPBE": 3.79, "ωB97M-V": 5.48}, {"member": "α-AlF₃(01-12) with one added AlF₃ unit", "note": "[surface] + 3 CF₃COOH → [vacancy] + Al(CF₃COO)₃ + 3 HF.", "r²SCAN+rVV10": 3.44, "HSE06-D3(BJ)": 3.15, "rev-vdW-DF2": 2.97, "RPBE": 2.29, "ωB97M-V": 3.27}], "agreement": {"margin": 0.03, "all methods but RPBE": {"on_each_member's_sign": {"agree": 3, "disagree": 0}, "on_each_pair's_order": {"agree": 3, "disagree": 0}}, "all methods": {"on_each_member's_sign": {"agree": 3, "disagree": 0}, "on_each_pair's_order": {"agree": 3, "disagree": 0}}, "HSE06-D3(BJ) against r²SCAN+rVV10": {"on_each_member's_sign": {"agree": 3, "disagree": 0}, "on_each_pair's_order": {"agree": 3, "disagree": 0}, "mean_difference": -0.38, "mean_absolute_difference_as_percent_of_the_mean_size": 7.7, "mean_absolute_difference_in_changes_between_members_as_percent_of_their_mean_size": 6.2}, "rev-vdW-DF2 against r²SCAN+rVV10": {"on_each_member's_sign": {"agree": 3, "disagree": 0}, "on_each_pair's_order": {"agree": 3, "disagree": 0}, "mean_difference": -0.653, "mean_absolute_difference_as_percent_of_the_mean_size": 13.3, "mean_absolute_difference_in_changes_between_members_as_percent_of_their_mean_size": 12.5}, "ωB97M-V against r²SCAN+rVV10": {"on_each_member's_sign": {"agree": 3, "disagree": 0}, "on_each_pair's_order": {"agree": 3, "disagree": 0}, "mean_difference": -0.19, "mean_absolute_difference_as_percent_of_the_mean_size": 3.9, "mean_absolute_difference_in_changes_between_members_as_percent_of_their_mean_size": 1.3}, "RPBE against r²SCAN+rVV10": {"on_each_member's_sign": {"agree": 3, "disagree": 0}, "on_each_pair's_order": {"agree": 3, "disagree": 0}, "mean_difference": -1.65, "mean_absolute_difference_as_percent_of_the_mean_size": 33.6, "mean_absolute_difference_in_changes_between_members_as_percent_of_their_mean_size": 33.9}}}]}